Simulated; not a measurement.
{"formula": "BeSe", "space_group": "P6_3mc", "property": "self-trapping of a carrier as a small polaron", "of": {"carrier": "hole"}, "method": {"name": "r²SCAN supercell at one k-point, searched from several distortions in PBEsol, with the carrier's self-interaction avoided by taking its energy from an orbital of the distorted, neutral cell and its forces from a run with a twentieth of it", "program": "VASP 6.6.1, with our DFT code for the permittivities", "known_error": "In 34 cases in oxides and halides, of which only three were free holes, it agreed with measurement on whether a carrier traps itself."}, "notes": ["A starting distortion around a single atom was calculated for Se, and for no other element.", "The remaining notes are on the crystal's structure and ground state.", "The gap in r²SCAN is typically 20 to 30% too narrow, by our tests."], "structure": {"cell": {"a": 3.64, "c": 6.004}, "sites": [["Be", "2b", "1/3", "2/3", 0], ["Se", "2b", "1/3", "2/3", 0.3738]], "relaxed_in": "r²SCAN", "starting_structure": "a calculated one from the Alexandria database"}, "values": {"trapping_energy_eV": 0.0}, "ground_state": {"method": "r²SCAN", "program": "our DFT code", "energy_above_hull_meV_per_atom": 7, "magnetic_order": "none"}, "notes_on_the_results": {"notes": ["The supercell has 56 atoms, and its images lie 9.6 Å apart. In that cell, at one mean-value k-point, away from Γ, VASP relaxed two starting distortions with PBEsol, in which none bound the hole, and then the likeliest of them with r²SCAN. In r²SCAN, at that k-point, the undistorted cell's highest filled orbital is 89% on Se and 11% on Be, counting only what lies within spheres about the atoms.", "No self-trapped hole was found. From the likeliest starting structure it spread too far to count as localised in both functionals, even when the forces that it exerts on the atoms were artificially increased. So the trapping energy is given as 0. A large polaron, wider than the cell, isn't ruled out.", "The remaining notes are on the crystal's structure and ground state.", "The crystal lies 7 meV per atom above another structure of this formula, one from the Materials Project in space group F-43m."]}, "run_times": {"this_property": ["Our DFT code, r²SCAN single point (4 atoms, 196 k-points): 4 s on 4 vCPUs (Intel Xeon).", "Our DFT code, r²SCAN DFPT Γ-point phonons, permittivity and Born charges with their ground state (4 atoms, 196 k-points, further k-points of its own for the field's response): 19 s on 4 vCPUs (AMD EPYC)."]}}